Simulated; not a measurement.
{"formula": "Ni2MnSn", "space_group": "Fm-3m", "property": "relaxed structure and ground state", "method": {"name": "HSEsol", "program": "dft", "in_general": "The crystal is relaxed with density functional theory in a plane-wave PAW code, using HSEsol, a hybrid of PBEsol with a quarter of exact exchange at short range, with spin. DFT starts from a learned potential's guess (PET-MAD or PET-OMat) where that lies near the starting structure, and from the starting structure too where the guess goes far. A few collinear magnetic orders are tried wherever a moment survives, and the relaxation keeps the starting symmetry unless such an order lowers it. All this is at 0 K, for perfectly ordered crystals, without zero-point energy, spin–orbit coupling, a Hubbard U or long-range dispersion forces. Here r²SCAN relaxes each crystal first and searches its magnetic orders. HSEsol then relaxes it again on a coarser k-mesh, and its energy is corrected to the usual mesh by the change that r²SCAN shows between the two. In HSE06, where we tested it, that leaves an error of about 2 meV per atom in an insulator, and up to 20 in a metal. Where both functionals give a crystal no moments and a gap of over 0.15 eV, and r²SCAN shows that the coarser mesh displaces its structure, that is corrected in the same way.", "caveats": ["Elemental Ni's magnetic order and energy are in doubt, since its d orbitals have several states. In our tests in HSE06, a ferromagnet of lower symmetry lay 0.05 eV per atom below the cubic one that was compared.", "In a magnetic alloy or element, HSEsol has several states of the d orbitals, and one of lower symmetry may lie below this one. In our tests in HSE06 one did in four of eight such metals, by 0.04 to 0.21 eV per atom. Opposed spins can themselves lower the symmetry and reach such a state, so the difference between the two orders may be off by as much.", "HSEsol keeps HSE06's screening length, which HSE06's authors chose partly by its agreement with 13 solids' measured band gaps."]}, "notes": ["In a magnetic alloy or element, HSEsol has several states of the d orbitals, and one of lower symmetry may lie below this one. In our tests in HSE06 one did in four of eight such metals, by 0.04 to 0.21 eV per atom. Opposed spins can themselves lower the symmetry and reach such a state, so the difference between the two orders may be off by as much.", "HSEsol began from r²SCAN's result, and ran on a coarser k-mesh. Its energy is corrected to the usual mesh by the change that r²SCAN shows between the two, which in a metal leaves it uncertain by 5 to 20 meV per atom.", "Elemental Ni's magnetic order and energy are in doubt, since its d orbitals have several states. In our tests in HSE06, a ferromagnet of lower symmetry lay 0.05 eV per atom below the cubic one that was compared."], "values": {"volume_Å3_per_atom": 13.43, "density_g_per_cm3": 9.0, "formation_energy_eV_per_atom": -0.381, "band_gap_eV": 0.0, "magnetic_order": "ferromagnetic", "net_spin_moment_μB_per_formula_unit": 4.64, "largest_atomic_spin_moment_μB": 4.09}, "structure": {"cell": {"a": 5.989}, "sites": [["Ni", "8c", 0.25, 0.25, 0.25], ["Mn", "4a", 0, 0, 0], ["Sn", "4b", 0.5, 0.5, 0.5]], "relaxed_in": "HSEsol", "starting_structure": "a measured one from the Crystallography Open Database", "before_relaxation": {"space_group": "Fm-3m", "cell": {"a": 6.06}, "sites": [["Ni", "8c", 0.25, 0.25, 0.25], ["Mn", "4a", 0, 0, 0], ["Sn", "4b", 0.5, 0.5, 0.5]]}}, "measured": ["Measured at an unlisted temperature: a = 6.060 Å (Physica Status Solidi, Sectio A: Applied Research 76, K117, 1983; COD 1537755). The relaxed volume is 3.5% smaller."], "notes_on_the_results": {"notes": ["Relaxed Ni₂MnSn: space group Fm-3m, 4 atoms in the primitive cell, 13.43 Å³ per atom, 9.00 g/cm³", "Neighbours: Ni has 4 Mn at 2.59 Å, 4 Sn at 2.59 Å and 6 Ni at 2.99 Å. Mn has 8 Ni at 2.59 Å and 6 Sn at 2.99 Å. Sn has 8 Ni at 2.59 Å and 6 Mn at 2.99 Å.", "Formation energy: −0.381 eV per atom, from ferromagnetic fcc Ni (space group Fm-3m), antiferromagnetic δ-Mn (space group Im-3m, not its usual form) and grey Sn (space group Fd-3m).", "Magnetism: ferromagnetic, with a net moment of 4.64 μB per formula unit (μ₀M = 1.006 T). The moments within atomic spheres, whose radii are about 0.4 of each atom's shortest bond and so grow with it, are Ni 0.27, Mn 4.09, Sn −0.03 μB. r²SCAN searched the magnetic orders from five collinear starts, and its best with opposed spins was then relaxed in HSEsol too. In HSEsol that lies 54 meV per Mn above parallel spins, give or take 80 on these k-meshes, which is too little to rank them. In r²SCAN itself, the best order with opposed spins lies 83 meV per Mn above parallel spins.", "r²SCAN had relaxed the crystal to 13.63 Å³ per atom.", "Band gap (HSEsol): none, so it is a metal."]}, "run_times": {"this_calculation": ["r²SCAN single point, 11 runs (spin-polarised): from 3 s (4 atoms, 6×6×6 k-mesh) to 13 s (8 atoms, 864 k-points) on 4 vCPUs (AMD EPYC), summing to 76 s.", "r²SCAN single point (16 atoms, 432 k-points, spin-polarised): 13 s on 16 vCPUs (AMD EPYC).", "r²SCAN relaxation (4 atoms, 9×9×9 k-mesh, spin-polarised, 5 steps): 4 s on 4 vCPUs (AMD EPYC).", "r²SCAN relaxation, 3 runs (spin-polarised): from 7 s (8 atoms, 392 k-points, 5 steps) to 15 s (4 atoms, 16×16×16 k-mesh, 4 steps) on 16 vCPUs, summing to 31 s.", "HSEsol single point, 4 runs (spin-polarised): from 40 s (4 atoms, 8×8×8 k-mesh) to 3.5 min (8 atoms, 256 k-points) on 16 vCPUs, summing to 8.0 min.", "HSEsol relaxation, 2 runs (spin-polarised): 2.4 min (4 atoms, 8×8×8 k-mesh, 3 steps) and 9.8 min (8 atoms, 256 k-points, 6 steps) on 16 vCPUs.", "Together these used 5.7 vCPU-hours."]}}